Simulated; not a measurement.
{"formula": "Sr5NpN5", "space_group": "C2", "property": "relaxed structure and formation energy", "method": {"name": "r²SCAN", "program": "dft", "known_error": "On compounds of Pa to Cm in our tests, with or without rVV10, it missed over 50 measured formation enthalpies by 0.07 to 0.08 eV per atom and 147 volumes by 2.2% on average."}, "notes": ["A learned potential took the relaxation's first steps, and DFT finished it. No distortion of lower symmetry was looked for, except any that an order of spins or orbitals brings, so the crystal may be unstable against one.", "The values with spin–orbit coupling rest on a further run, with no atom moved and the spins started along c. All the others leave it out. With Pa to Cm we haven't tested the coupling's effect on the formation energy against measurement, and it can differ much between functionals and between programs.", "The hull is built from a list of measured and predicted phases of these elements, in the same method. Most of those were relaxed by a learned potential and then loosely by DFT, which in a few left the potential's cell as it was.", "In our tests the cohesive energies of Th to Cm missed by up to 1 eV per atom.", "A label such as Sr1 counts that element's sites, in the structure's order.", "The formation energy is relative to fcc Sr (ferromagnetic in r²SCAN, unlike the real metal; the moments lower that metal by about 8 meV per Sr atom), α-Np and N₂ molecules.", "Our list of phases has no other structure of this formula, so none was compared.", "A partly filled 5f shell has several states in r²SCAN, and a calculation can end in one that is up to 0.1 eV per atom above the lowest, with another gap and another ranking of the magnetic orders.", "The moments on neptunium are the spins alone, without the orbital moment, which opposes the spin and is usually as large or larger. The real moments on neptunium, and their order, may be quite different, or they may vanish.", "Neptunium has no stable isotope, so this crystal is radioactive.", "r²SCAN can choose the wrong magnetic order, or give one to a crystal that really has none."], "values": {"formation_energy_eV_per_atom": -1.009, "energy_above_hull_meV_per_atom": 40, "cohesive_energy_eV_per_atom": 4.4, "band_gap_eV": 1.14, "gap_is_direct": false, "least_direct_gap_eV": 1.18, "density_g_per_cm3": 5.81, "volume_Å3_per_atom": 19.35, "magnetic_order": "antiferromagnetic", "kind_of_order_is_decided_in_this_method": true, "net_moment_μB_per_formula_unit": 0.0, "formation_energy_with_spin_orbit_eV_per_atom": -1.027, "band_gap_with_spin_orbit_eV": 1.1, "dimensions_of_bonding": 3, "is_polar": true, "nearest_neighbours_Å": {"Np–N": 2.17, "Sr–N": 2.55}, "neighbours": {"Sr1": "4 N (2 at 2.59 and 2 at 2.63 Å) [SrN₄ square, angles 72 to 108°]", "Sr2": "5 N at 2.58 to 2.68 Å", "Sr3": "5 N at 2.55 to 3.05 Å [distorted SrN₅ square pyramid]", "Np": "6 N (5 at 2.17 to 2.22 and 1 at 3.06 Å) [NpN₆ octahedron, uneven bonds]", "N1": "2 Np at 2.22 and 3.06 Å and 4 Sr (2 at 2.55 and 2 at 2.59 Å)", "N2": "1 Np at 2.19 Å and 5 Sr (4 at 2.63 to 2.67 and 1 at 3.05 Å)", "N3": "1 Np at 2.17 Å and 5 Sr at 2.58 to 2.84 Å"}, "shortest_distances_of_other_pairs_Å": {"Sr–Sr": 3.39, "Sr–Np": 3.59}, "lowest_mixture_of_other_formulas": [{"formula": "Sr3NpN4", "space_group": "P2/c", "share_of_atoms": 0.727, "formation_energy_eV_per_atom": -1.186, "structure_is_by_analogy": true}, {"formula": "Sr2N", "space_group": "R-3m", "share_of_atoms": 0.273, "formation_energy_eV_per_atom": -0.683, "structure_is_from": "the Materials Project"}], "energy_above_that_mixture_meV_per_atom": 40}, "structure": {"cell": {"a": 11.64, "b": 5.275, "c": 7.319, "beta": 108.68}, "sites": [["Sr", "2a", 0, 0, 0], ["Sr", "4c", 0.1695, 0.5015, 0.3458], ["Sr", "4c", 0.1756, 0.5037, 0.8125], ["Np", "2b", 0, 0.9873, 0.5], ["N", "2b", 0, 0.5672, 0.5], ["N", "4c", 0.1411, 0.0052, 0.782], ["N", "4c", 0.137, 0.0025, 0.358]], "relaxed_in": "r²SCAN", "before_relaxation": {"source": "a calculated one from the Alexandria database", "space_group": "C2", "cell": {"a": 11.692, "b": 5.292, "c": 7.405, "beta": 108.05}, "sites": [["Sr", "2a", 0, 0, 0], ["Sr", "4c", 0.1705, 0.5009, 0.3454], ["Sr", "4c", 0.1711, 0.5028, 0.8086], ["Np", "2b", 0, 0.9864, 0.5], ["N", "2b", 0, 0.5682, 0.5], ["N", "4c", 0.1364, 0.0046, 0.772], ["N", "4c", 0.137, 0.0022, 0.3586]]}}, "notes_on_the_results": {"notes": ["Through its 4 N, Sr1 shares edges with 2 Sr and 2 Np, and corners with 12 Sr (Sr–N–Sr 91 to 164°). Through its 5 N, Sr2 shares edges with 5 Sr and 3 Np, and corners with 9 Sr (Sr–N–Sr 87 to 165°). Through its 5 N, Sr3 shares edges with 6 Sr and 2 Np, and corners with 7 Sr (Sr–N–Sr 87 to 165°) and 2 Np. Through its 6 N, Np shares edges with 12 Sr, and corners with 4 Sr and 2 Np (Np–N–Np 180°).", "The relaxed crystal is itself among the listed phases, one from Alexandria.", "Its gap is called direct or indirect in the zone of the magnetic cell, which is twice as large as the crystal's primitive cell and folds its bands. r²SCAN puts the filled 5f levels of neptunium too high and the empty ones too low, so the real gap may be much wider than r²SCAN's."]}, "run_times": {"relaxation_and_ground_state": ["The learned potential PET-OMat, first guess at the structure, which DFT may not use (11 atoms): 18 s on 4 vCPUs (AMD EPYC).", "r²SCAN single point, 2 runs (11 atoms): 52 s (180 k-points, light settings) and 74 s (48 k-points, spin-polarised) on 4 vCPUs (Intel Xeon).", "r²SCAN single point, 19 runs (spin-polarised): from 14 s (11 atoms, 180 k-points, light settings) to 5.8 min (22 atoms, 90 k-points, light settings) on 16 vCPUs, summing to 35 min.", "r²SCAN relaxation, 2 runs (spin-polarised): 91 s (11 atoms, 200 k-points, 8 steps) and 2.9 min (22 atoms, 96 k-points, 6 steps) on 16 vCPUs (AMD EPYC).", "r²SCAN relaxation (22 atoms, 96 k-points, spin-polarised, 6 steps): 4.7 min on 32 vCPUs (AMD EPYC).", "r²SCAN single point with band energies, 4 runs (22 atoms, spin-polarised): from 21 s (18 k-points, bands at 13 k-points) to 3.9 min (96 k-points, bands at 117 k-points) on 16 vCPUs, summing to 6.5 min.", "r²SCAN+SOC single point with band energies (22 atoms, 18 k-points, bands at 13 k-points): 1.7 min on 16 vCPUs (AMD EPYC).", "Together these used 15 vCPU-hours."]}}